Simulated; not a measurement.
{"material": "amorphous Y₀.₇Sr₀.₃O₁.₃₅ on 4H-SiC", "family": "amorphous insulators on GaN and silicon carbide", "design": {"channel": "4H-SiC", "host": "Y", "guest": "Sr", "share": 0.3, "nitrogen": 0}, "what": "one periodic stack of amorphous Y₀.₇Sr₀.₃O₁.₃₅ and 4H-SiC(0001), with two interfaces", "formula": "Sr12Y28C120H24O66Si120", "method": "Quenched from the melt with the learned potential PET-MAD, and partly relaxed in r²SCAN with the channel's inner planes held. The barriers use this stack's line-up, HSE06 edges for the channel, and dielectric-dependent PBE0 edges for the vibrating glass. The channel is two mirrored halves, whose backs are capped with hydrogen and face each other across a gap.", "check_against_measurements": {"summary": "Barriers for holes were compared with 18 photoemission values from three groups, mostly of simple oxides on GaN. A change of insulator within one group's values was 0.63 eV off, against 1.03 eV for predicting no change, but among the metal oxides alone it was hardly better than predicting no change. Barriers for electrons failed the same check (1.6 eV off, no better than no change), and oxynitrides, the interface's own dipole and the other properties are unchecked.", "properties": {"barrier for holes": {"bar": "missed, with an error in a change of 0.63 eV, where 0.5 was allowed and predicting no change gives 1.03", "least_change_taken_as_resolved": "0.65 eV"}}, "failed": {"barrier for electrons": "an error in a change of 1.63 eV, against a bar of 0.50 and 1.60 for predicting no change"}}, "known_limit": "Against 12 measured cases on GaN and SiC, ten of this method's conduction edges were within about 0.8 eV, as often high as low. MgO's was about 3 eV too low, and that of an oxide of Al and Ti 1.5 eV too high. So a change in the barrier for electrons between insulators was no better than predicting none.", "caveats": ["By our own rule, a cell is partly crystallised if its cations' strongest Bragg peak is over half a perfect crystal's. Glassy ones have 0.15 to 0.4 of it, and some lie between.", "The hybrid's gaps of these glasses can miss those of real films by about 2 eV either way. Silica's is 9.9 eV against a measured 8.9 (Afanas'ev and Stesmans, 2000), and MgO's barriers on GaN are 2.3 eV for holes and 0.1 for electrons, against a measured 1.2 and 2.8 (Supardan and colleagues, 2019)."], "quench_ps": 13.8, "partly_crystallised": false, "strongest_bragg_peak_of_the_cations": 0.352, "barriers_ev": {"electrons": -0.116, "holes": 2.344}, "r2scan_gap_at_one_k_point_ev": 1.151, "largest_force_left_ev_angstrom": 0.545, "structure_from_learned_potential": {"lattice_angstrom": [[9.228, 5.328, 0.0], [-9.228, 5.328, 0.0], [0.0, 0.0, 48.165]], "sites_fractional": [["Si", 0.0038, 0.5073, 0.5704], ["Si", 0.1702, 0.8408, 0.5691], ["Si", 0.9988, 0.004, 0.5694], ["Si", 0.1662, 0.3342, 0.5606], ["Si", 0.3354, 0.6739, 0.5688], ["Si", 0.3371, 0.1725, 0.5701], ["Si", 0.4974, 0.4999, 0.5702], ["Si", 0.6691, 0.8406, 0.5686], ["Si", 0.5022, 0.0067, 0.5696], ["Si", 0.6709, 0.3369, 0.5706], ["Si", 0.8324, 0.6675, 0.5687], ["Si", 0.8321, 0.1661, 0.5697], ["C", 0.1681, 0.6711, 0.5561], ["C", 0.3355, 0.0061, 0.5559], ["C", 0.1684, 0.1681, 0.5554], ["C", 0.3336, 0.5039, 0.5558], ["C", 0.5008, 0.8379, 0.5557], ["C", 0.5032, 0.3374, 0.5566], ["C", 0.6641, 0.6679, 0.5566], ["C", 0.8354, 0.0043, 0.555], ["C", 0.6692, 0.1706, 0.5562], ["C", 0.8365, 0.5022, 0.5562], ["C", 0.0003, 0.837, 0.5562], ["C", 0.9993, 0.3369, 0.5565], ["Si", 0.1666, 0.6678, 0.5169], ["Si", 0.3341, 0.0012, 0.517], ["Si", 0.167, 0.1658, 0.5159], ["Si", 0.3344, 0.5014, 0.5159], ["Si", 0.5, 0.8346, 0.5168], ["Si", 0.5013, 0.334, 0.5173], ["Si", 0.6662, 0.6665, 0.5172], ["Si", 0.8331, 0.0003, 0.5166], ["Si", 0.6666, 0.167, 0.5171], ["Si", 0.8338, 0.5003, 0.5171], ["Si", 0.9997, 0.8337, 0.517], ["Si", 0.9987, 0.3339, 0.5162], ["C", 0.1667, 0.5, 0.5037], ["C", 0.3333, 0.8333, 0.5037], ["C", 0.1667, 1.0, 0.5037], ["C", 0.3333, 0.3333, 0.5037], ["C", 0.5, 0.6667, 0.5037], ["C", 0.5, 0.1667, 0.5037], ["C", 0.6667, 0.5, 0.5037], ["C", 0.8333, 0.8333, 0.5037], ["C", 0.6667, 1.0, 0.5037], ["C", 0.8333, 0.3333, 0.5037], ["C", 0.0, 0.6667, 0.5037], ["C", 0.0, 0.1667, 0.5037], ["Si", 0.1667, 0.5, 0.4644], ["Si", 0.3333, 0.8333, 0.4644], ["Si", 0.1667, 1.0, 0.4644], ["Si", 0.3333, 0.3333, 0.4644], ["Si", 0.5, 0.6667, 0.4644], ["Si", 0.5, 0.1667, 0.4644], ["Si", 0.6667, 0.5, 0.4644], ["Si", 0.8333, 0.8333, 0.4644], ["Si", 0.6667, 1.0, 0.4644], ["Si", 0.8333, 0.3333, 0.4644], ["Si", 0.0, 0.6667, 0.4644], ["Si", 0.0, 0.1667, 0.4644], ["C", 0.1667, 0.6667, 0.4513], ["C", 0.3333, 0.0, 0.4513], ["C", 0.1667, 0.1667, 0.4513], ["C", 0.3333, 0.5, 0.4513], ["C", 0.5, 0.8333, 0.4513], ["C", 0.5, 0.3333, 0.4513], ["C", 0.6667, 0.6667, 0.4513], ["C", 0.8333, 0.0, 0.4513], ["C", 0.6667, 0.1667, 0.4513], ["C", 0.8333, 0.5, 0.4513], ["C", 0.0, 0.8333, 0.4513], ["C", 0.0, 0.3333, 0.4513], ["Si", 0.1667, 0.6667, 0.4121], ["Si", 0.3333, 0.0, 0.4121], ["Si", 0.1667, 0.1667, 0.4121], ["Si", 0.3333, 0.5, 0.4121], ["Si", 0.5, 0.8333, 0.4121], ["Si", 0.5, 0.3333, 0.4121], ["Si", 0.6667, 0.6667, 0.4121], ["Si", 0.8333, 0.0, 0.4121], ["Si", 0.6667, 0.1667, 0.4121], ["Si", 0.8333, 0.5, 0.4121], ["Si", 0.0, 0.8333, 0.4121], ["Si", 0.0, 0.3333, 0.4121], ["C", 1.0, 0.5, 0.3992], ["C", 0.1667, 0.8333, 0.3992], ["C", 0.0, 0.0, 0.3992], ["C", 0.1667, 0.3333, 0.3992], ["C", 0.3333, 0.6667, 0.3992], ["C", 0.3333, 0.1667, 0.3992], ["C", 0.5, 0.5, 0.3992], ["C", 0.6667, 0.8333, 0.3992], ["C", 0.5, 1.0, 0.3992], ["C", 0.6667, 0.3333, 0.3992], ["C", 0.8333, 0.6667, 0.3992], ["C", 0.8333, 0.1667, 0.3992], ["Si", 1.0, 0.5, 0.3599], ["Si", 0.1667, 0.8333, 0.3599], ["Si", 0.0, 0.0, 0.3599], ["Si", 0.1667, 0.3333, 0.3599], ["Si", 0.3333, 0.6667, 0.3599], ["Si", 0.3333, 0.1667, 0.3599], ["Si", 0.5, 0.5, 0.3599], ["Si", 0.6667, 0.8333, 0.3599], ["Si", 0.5, 1.0, 0.3599], ["Si", 0.6667, 0.3333, 0.3599], ["Si", 0.8333, 0.6667, 0.3599], ["Si", 0.8333, 0.1667, 0.3599], ["C", 0.1667, 0.6667, 0.3468], ["C", 0.3333, 0.0, 0.3468], ["C", 0.1667, 0.1667, 0.3468], ["C", 0.3333, 0.5, 0.3468], ["C", 0.5, 0.8333, 0.3468], ["C", 0.5, 0.3333, 0.3468], ["C", 0.6667, 0.6667, 0.3468], ["C", 0.8333, 0.0, 0.3468], ["C", 0.6667, 0.1667, 0.3468], ["C", 0.8333, 0.5, 0.3468], ["C", 0.0, 0.8333, 0.3468], ["C", 0.0, 0.3333, 0.3468], ["H", 0.1667, 0.6667, 0.3246], ["H", 0.3333, 0.0, 0.3246], ["H", 0.1667, 0.1667, 0.3246], ["H", 0.3333, 0.5, 0.3246], ["H", 0.5, 0.8333, 0.3246], ["H", 0.5, 0.3333, 0.3246], ["H", 0.6667, 0.6667, 0.3246], ["H", 0.8333, 0.0, 0.3246], ["H", 0.6667, 0.1667, 0.3246], ["H", 0.8333, 0.5, 0.3246], ["H", 0.0, 0.8333, 0.3246], ["H", 0.0, 0.3333, 0.3246], ["Si", 0.9951, 0.4994, 0.0005], ["Si", 0.1645, 0.8306, 0.9992], ["Si", 0.001, 0.0024, 0.9986], ["Si", 0.1647, 0.3385, 0.9983], ["Si", 0.3346, 0.6678, 0.9992], ["Si", 0.3372, 0.1634, 0.9985], ["Si", 0.4931, 0.4962, 0.0001], ["Si", 0.6731, 0.8333, 0.0005], ["Si", 0.5037, 0.998, 0.9995], ["Si", 0.666, 0.331, 0.9997], ["Si", 0.8267, 0.6601, 0.0005], ["Si", 0.8352, 0.1655, 0.9995], ["C", 0.1666, 0.6664, 0.0125], ["C", 0.3336, 0.9967, 0.0121], ["C", 0.1696, 0.1696, 0.0108], ["C", 0.33, 0.5004, 0.0129], ["C", 0.5026, 0.8321, 0.0126], ["C", 0.4987, 0.3308, 0.0126], ["C", 0.663, 0.6624, 0.0134], ["C", 0.837, 0.0009, 0.0133], ["C", 0.6672, 0.1653, 0.0128], ["C", 0.8299, 0.4976, 0.0137], ["C", 0.9974, 0.8319, 0.0117], ["C", 0.9994, 0.334, 0.0129], ["Si", 0.1669, 0.6668, 0.052], ["Si", 0.3334, 0.9996, 0.0518], ["Si", 0.1673, 0.1676, 0.0513], ["Si", 0.3324, 0.5, 0.0521], ["Si", 0.5004, 0.8331, 0.052], ["Si", 0.4996, 0.3326, 0.052], ["Si", 0.6659, 0.6657, 0.0524], ["Si", 0.8343, 0.0004, 0.0522], ["Si", 0.6667, 0.1664, 0.052], ["Si", 0.8324, 0.4994, 0.0525], ["Si", 0.9995, 0.8333, 0.0517], ["Si", 0.0001, 0.3334, 0.052], ["C", 0.1667, 0.5, 0.0652], ["C", 0.3333, 0.8333, 0.0652], ["C", 0.1667, 1.0, 0.0652], ["C", 0.3333, 0.3333, 0.0652], ["C", 0.5, 0.6667, 0.0652], ["C", 0.5, 0.1667, 0.0652], ["C", 0.6667, 0.5, 0.0652], ["C", 0.8333, 0.8333, 0.0652], ["C", 0.6667, 1.0, 0.0652], ["C", 0.8333, 0.3333, 0.0652], ["C", 0.0, 0.6667, 0.0652], ["C", 0.0, 0.1667, 0.0652], ["Si", 0.1667, 0.5, 0.1046], ["Si", 0.3333, 0.8333, 0.1046], ["Si", 0.1667, 1.0, 0.1046], ["Si", 0.3333, 0.3333, 0.1046], ["Si", 0.5, 0.6667, 0.1046], ["Si", 0.5, 0.1667, 0.1046], ["Si", 0.6667, 0.5, 0.1046], ["Si", 0.8333, 0.8333, 0.1046], ["Si", 0.6667, 1.0, 0.1046], ["Si", 0.8333, 0.3333, 0.1046], ["Si", 0.0, 0.6667, 0.1046], ["Si", 0.0, 0.1667, 0.1046], ["C", 0.1667, 0.6667, 0.1176], ["C", 0.3333, 0.0, 0.1176], ["C", 0.1667, 0.1667, 0.1176], ["C", 0.3333, 0.5, 0.1176], ["C", 0.5, 0.8333, 0.1176], ["C", 0.5, 0.3333, 0.1176], ["C", 0.6667, 0.6667, 0.1176], ["C", 0.8333, 0.0, 0.1176], ["C", 0.6667, 0.1667, 0.1176], ["C", 0.8333, 0.5, 0.1176], ["C", 0.0, 0.8333, 0.1176], ["C", 0.0, 0.3333, 0.1176], ["Si", 0.1667, 0.6667, 0.1568], ["Si", 0.3333, 0.0, 0.1568], ["Si", 0.1667, 0.1667, 0.1568], ["Si", 0.3333, 0.5, 0.1568], ["Si", 0.5, 0.8333, 0.1568], ["Si", 0.5, 0.3333, 0.1568], ["Si", 0.6667, 0.6667, 0.1568], ["Si", 0.8333, 0.0, 0.1568], ["Si", 0.6667, 0.1667, 0.1568], ["Si", 0.8333, 0.5, 0.1568], ["Si", 0.0, 0.8333, 0.1568], ["Si", 0.0, 0.3333, 0.1568], ["C", 1.0, 0.5, 0.1698], ["C", 0.1667, 0.8333, 0.1698], ["C", 0.0, 0.0, 0.1698], ["C", 0.1667, 0.3333, 0.1698], ["C", 0.3333, 0.6667, 0.1698], ["C", 0.3333, 0.1667, 0.1698], ["C", 0.5, 0.5, 0.1698], ["C", 0.6667, 0.8333, 0.1698], ["C", 0.5, 1.0, 0.1698], ["C", 0.6667, 0.3333, 0.1698], ["C", 0.8333, 0.6667, 0.1698], ["C", 0.8333, 0.1667, 0.1698], ["Si", 1.0, 0.5, 0.2091], ["Si", 0.1667, 0.8333, 0.2091], ["Si", 0.0, 0.0, 0.2091], ["Si", 0.1667, 0.3333, 0.2091], ["Si", 0.3333, 0.6667, 0.2091], ["Si", 0.3333, 0.1667, 0.2091], ["Si", 0.5, 0.5, 0.2091], ["Si", 0.6667, 0.8333, 0.2091], ["Si", 0.5, 1.0, 0.2091], ["Si", 0.6667, 0.3333, 0.2091], ["Si", 0.8333, 0.6667, 0.2091], ["Si", 0.8333, 0.1667, 0.2091], ["C", 0.1667, 0.6667, 0.2222], ["C", 0.3333, 0.0, 0.2222], ["C", 0.1667, 0.1667, 0.2222], ["C", 0.3333, 0.5, 0.2222], ["C", 0.5, 0.8333, 0.2222], ["C", 0.5, 0.3333, 0.2222], ["C", 0.6667, 0.6667, 0.2222], ["C", 0.8333, 0.0, 0.2222], ["C", 0.6667, 0.1667, 0.2222], ["C", 0.8333, 0.5, 0.2222], ["C", 0.0, 0.8333, 0.2222], ["C", 0.0, 0.3333, 0.2222], ["H", 0.1667, 0.6667, 0.2444], ["H", 0.3333, 0.0, 0.2444], ["H", 0.1667, 0.1667, 0.2444], ["H", 0.3333, 0.5, 0.2444], ["H", 0.5, 0.8333, 0.2444], ["H", 0.5, 0.3333, 0.2444], ["H", 0.6667, 0.6667, 0.2444], ["H", 0.8333, 0.0, 0.2444], ["H", 0.6667, 0.1667, 0.2444], ["H", 0.8333, 0.5, 0.2444], ["H", 0.0, 0.8333, 0.2444], ["H", 0.0, 0.3333, 0.2444], ["O", 0.2391, 0.7408, 0.9117], ["O", 0.6013, 0.6129, 0.7954], ["O", 0.0135, 0.5095, 0.6047], ["O", 0.342, 0.1509, 0.9638], ["O", 0.1793, 0.1107, 0.79], ["O", 0.9422, 0.5114, 0.7878], ["O", 0.8398, 0.165, 0.9662], ["O", 0.2634, 0.5582, 0.7926], ["Y", 0.133, 0.5269, 0.938], ["Y", 0.5578, 0.9848, 0.868], ["O", 0.5577, 0.8665, 0.7709], ["Y", 0.1512, 0.6643, 0.6904], ["Y", 0.4701, 0.2603, 0.8802], ["O", 0.3555, 0.2714, 0.8419], ["O", 0.3307, 0.1828, 0.6033], ["Y", 0.5168, 0.0688, 0.7658], ["Y", 0.1435, 0.2856, 0.7802], ["O", 0.0221, 0.4955, 0.8474], ["Y", 0.5356, 0.7939, 0.9384], ["O", 0.2772, 0.5791, 0.6689], ["O", 0.0111, 0.0079, 0.964], ["Sr", 0.2104, 0.4409, 0.6267], ["O", 0.2629, 0.8582, 0.7743], ["O", 0.3715, 0.026, 0.8765], ["Y", 0.4147, 0.8444, 0.6327], ["Sr", 0.5098, 0.3362, 0.636], ["O", 0.2419, 0.8517, 0.6582], ["Sr", 0.1248, 0.3383, 0.6995], ["O", 0.6055, 0.8699, 0.6557], ["Sr", 0.8447, 0.3319, 0.6377], ["Y", 0.8482, 0.4452, 0.8793], ["O", 0.9087, 0.6934, 0.8965], ["Sr", 0.1764, 0.0377, 0.6388], ["O", 0.8966, 0.8739, 0.766], ["O", 0.737, 0.5365, 0.734], ["Y", 0.7385, 0.2196, 0.9356], ["O", 0.1583, 0.8289, 0.9646], ["Y", 0.8719, 0.4423, 0.7476], ["Y", 0.2012, 0.1958, 0.9398], ["O", 0.4377, 0.5737, 0.7327], ["Y", 0.5154, 0.7219, 0.6938], ["O", 0.3361, 0.6695, 0.6026], ["O", 0.9847, 0.5045, 0.9669], ["Sr", 0.9307, 0.9406, 0.8155], ["O", 0.1142, 0.8578, 0.7124], ["Y", 0.6329, 0.4957, 0.9394], ["Y", 0.8258, 0.0379, 0.751], ["Sr", 0.8571, 0.7345, 0.6958], ["O", 0.3694, 0.1884, 0.6743], ["O", 0.3368, 0.6715, 0.9647], ["Y", 0.1431, 0.8271, 0.8803], ["O", 0.6796, 0.8596, 0.6017], ["O", 0.9175, 0.8484, 0.6499], ["O", 0.6077, 0.668, 0.9127], ["O", 0.6872, 0.2115, 0.8601], ["O", 0.7215, 0.847, 0.719], ["O", 0.6958, 0.8698, 0.8463], ["Y", 0.5015, 0.7341, 0.8167], ["O", 0.4769, 0.4866, 0.9664], ["O", 0.559, 0.2252, 0.7982], ["O", 0.3823, 0.1152, 0.7372], ["O", 0.5011, 0.0106, 0.603], ["Y", 0.6733, 0.6859, 0.7547], ["Y", 0.1394, 0.9564, 0.7558], ["O", 0.1577, 0.9808, 0.9155], ["Y", 0.3406, 0.9566, 0.9353], ["O", 0.7398, 0.197, 0.7478], ["O", 0.1755, 0.8457, 0.6027], ["O", 0.8142, 0.6475, 0.9661], ["Y", 0.3275, 0.6928, 0.7539], ["Sr", 0.6558, 0.6794, 0.6322], ["Y", 0.8477, 0.0144, 0.6341], ["O", 0.3282, 0.3182, 0.9037], ["O", 0.473, 0.4914, 0.6037], ["Sr", 0.8149, 0.287, 0.816], ["O", 0.1628, 0.3505, 0.9636], ["Sr", 0.3182, 0.0389, 0.8226], ["O", 0.6914, 0.8339, 0.967], ["Y", 0.5466, 0.4213, 0.8192], ["O", 0.6788, 0.481, 0.8555], ["O", 0.8287, 0.6586, 0.6023], ["Y", 0.9733, 0.8181, 0.94], ["Y", 0.3336, 0.9982, 0.6982], ["O", 0.0823, 0.8289, 0.8358], ["O", 0.9454, 0.5612, 0.6663], ["O", 0.6778, 0.3393, 0.6041], ["Y", 0.1265, 0.6571, 0.815], ["O", 0.6516, 0.3485, 0.9097], ["O", 0.5804, 0.5608, 0.6764], ["Y", 0.6851, 0.6824, 0.8718], ["O", 0.3756, 0.8147, 0.7116], ["O", 0.0016, 0.2279, 0.6549], ["Sr", 0.2514, 0.4101, 0.8651], ["O", 0.4778, 0.5758, 0.8482], ["O", 0.9468, 0.3747, 0.9114], ["Sr", 0.4925, 0.3784, 0.7138], ["O", 0.6656, 0.332, 0.9656], ["O", 0.3815, 0.8326, 0.8349], ["O", 0.0056, 0.0229, 0.6026], ["O", 0.9274, 0.157, 0.7937], ["O", 0.0591, 0.1894, 0.7398], ["O", 0.5086, 0.9925, 0.9653], ["Y", 0.0029, 0.7037, 0.6306], ["O", 0.8434, 0.1714, 0.6031], ["O", 0.0882, 0.5194, 0.727], ["O", 0.5801, 0.99, 0.9131]]}, "structure_after_r2scan": {"lattice_angstrom": [[9.228, 5.328, 0.0], [-9.228, 5.328, 0.0], [0.0, 0.0, 48.165]], "sites_fractional": [["Si", 0.0031, 0.5039, 0.5702], ["Si", 0.1694, 0.8383, 0.569], ["Si", 0.9986, 0.0005, 0.5693], ["Si", 0.1655, 0.3318, 0.5597], ["Si", 0.3332, 0.6702, 0.5689], ["Si", 0.3356, 0.1711, 0.5699], ["Si", 0.4975, 0.4975, 0.5704], ["Si", 0.6668, 0.8374, 0.5694], ["Si", 0.5011, 0.0056, 0.5701], ["Si", 0.6711, 0.3351, 0.5708], ["Si", 0.8339, 0.6658, 0.5688], ["Si", 0.8319, 0.1626, 0.5699], ["C", 0.1673, 0.6689, 0.5561], ["C", 0.3348, 0.0046, 0.5562], ["C", 0.167, 0.1658, 0.5553], ["C", 0.3333, 0.5014, 0.5559], ["C", 0.4995, 0.8359, 0.5563], ["C", 0.503, 0.3353, 0.5568], ["C", 0.6646, 0.6665, 0.5572], ["C", 0.8339, 0.0005, 0.5556], ["C", 0.669, 0.1686, 0.5566], ["C", 0.836, 0.5001, 0.5562], ["C", 0.0003, 0.8349, 0.5561], ["C", 0.9986, 0.334, 0.5565], ["Si", 0.1664, 0.6676, 0.517], ["Si", 0.3342, 0.0011, 0.5171], ["Si", 0.1667, 0.1653, 0.5157], ["Si", 0.3343, 0.501, 0.5158], ["Si", 0.4998, 0.8345, 0.5171], ["Si", 0.5015, 0.3336, 0.5174], ["Si", 0.6664, 0.6663, 0.5174], ["Si", 0.8326, 0.9993, 0.5168], ["Si", 0.6665, 0.1664, 0.5174], ["Si", 0.8339, 0.5, 0.5171], ["Si", 0.9996, 0.8333, 0.517], ["Si", 0.9985, 0.3333, 0.516], ["C", 0.1667, 0.5, 0.5037], ["C", 0.3333, 0.8333, 0.5037], ["C", 0.1667, 1.0, 0.5037], ["C", 0.3333, 0.3333, 0.5037], ["C", 0.5, 0.6667, 0.5037], ["C", 0.5, 0.1667, 0.5037], ["C", 0.6667, 0.5, 0.5037], ["C", 0.8333, 0.8333, 0.5037], ["C", 0.6667, 1.0, 0.5037], ["C", 0.8333, 0.3333, 0.5037], ["C", 0.0, 0.6667, 0.5037], ["C", 0.0, 0.1667, 0.5037], ["Si", 0.1667, 0.5, 0.4644], ["Si", 0.3333, 0.8333, 0.4644], ["Si", 0.1667, 1.0, 0.4644], ["Si", 0.3333, 0.3333, 0.4644], ["Si", 0.5, 0.6667, 0.4644], ["Si", 0.5, 0.1667, 0.4644], ["Si", 0.6667, 0.5, 0.4644], ["Si", 0.8333, 0.8333, 0.4644], ["Si", 0.6667, 1.0, 0.4644], ["Si", 0.8333, 0.3333, 0.4644], ["Si", 0.0, 0.6667, 0.4644], ["Si", 0.0, 0.1667, 0.4644], ["C", 0.1667, 0.6667, 0.4513], ["C", 0.3333, 0.0, 0.4513], ["C", 0.1667, 0.1667, 0.4513], ["C", 0.3333, 0.5, 0.4513], ["C", 0.5, 0.8333, 0.4513], ["C", 0.5, 0.3333, 0.4513], ["C", 0.6667, 0.6667, 0.4513], ["C", 0.8333, 0.0, 0.4513], ["C", 0.6667, 0.1667, 0.4513], ["C", 0.8333, 0.5, 0.4513], ["C", 0.0, 0.8333, 0.4513], ["C", 0.0, 0.3333, 0.4513], ["Si", 0.1667, 0.6667, 0.4121], ["Si", 0.3333, 0.0, 0.4121], ["Si", 0.1667, 0.1667, 0.4121], ["Si", 0.3333, 0.5, 0.4121], ["Si", 0.5, 0.8333, 0.4121], ["Si", 0.5, 0.3333, 0.4121], ["Si", 0.6667, 0.6667, 0.4121], ["Si", 0.8333, 0.0, 0.4121], ["Si", 0.6667, 0.1667, 0.4121], ["Si", 0.8333, 0.5, 0.4121], ["Si", 0.0, 0.8333, 0.4121], ["Si", 0.0, 0.3333, 0.4121], ["C", 1.0, 0.5, 0.3992], ["C", 0.1667, 0.8333, 0.3992], ["C", 0.0, 0.0, 0.3992], ["C", 0.1667, 0.3333, 0.3992], ["C", 0.3333, 0.6667, 0.3992], ["C", 0.3333, 0.1667, 0.3992], ["C", 0.5, 0.5, 0.3992], ["C", 0.6667, 0.8333, 0.3992], ["C", 0.5, 1.0, 0.3992], ["C", 0.6667, 0.3333, 0.3992], ["C", 0.8333, 0.6667, 0.3992], ["C", 0.8333, 0.1667, 0.3992], ["Si", 1.0, 0.5, 0.3599], ["Si", 0.1667, 0.8333, 0.3599], ["Si", 0.0, 0.0, 0.3599], ["Si", 0.1667, 0.3333, 0.3599], ["Si", 0.3333, 0.6667, 0.3599], ["Si", 0.3333, 0.1667, 0.3599], ["Si", 0.5, 0.5, 0.3599], ["Si", 0.6667, 0.8333, 0.3599], ["Si", 0.5, 1.0, 0.3599], ["Si", 0.6667, 0.3333, 0.3599], ["Si", 0.8333, 0.6667, 0.3599], ["Si", 0.8333, 0.1667, 0.3599], ["C", 0.1667, 0.6667, 0.3468], ["C", 0.3333, 0.0, 0.3468], ["C", 0.1667, 0.1667, 0.3468], ["C", 0.3333, 0.5, 0.3468], ["C", 0.5, 0.8333, 0.3468], ["C", 0.5, 0.3333, 0.3468], ["C", 0.6667, 0.6667, 0.3468], ["C", 0.8333, 0.0, 0.3468], ["C", 0.6667, 0.1667, 0.3468], ["C", 0.8333, 0.5, 0.3468], ["C", 0.0, 0.8333, 0.3468], ["C", 0.0, 0.3333, 0.3468], ["H", 0.1667, 0.6667, 0.3246], ["H", 0.3333, 0.0, 0.3246], ["H", 0.1667, 0.1667, 0.3246], ["H", 0.3333, 0.5, 0.3246], ["H", 0.5, 0.8333, 0.3246], ["H", 0.5, 0.3333, 0.3246], ["H", 0.6667, 0.6667, 0.3246], ["H", 0.8333, 0.0, 0.3246], ["H", 0.6667, 0.1667, 0.3246], ["H", 0.8333, 0.5, 0.3246], ["H", 0.0, 0.8333, 0.3246], ["H", 0.0, 0.3333, 0.3246], ["Si", 0.9974, 0.502, 0.0008], ["Si", 0.1649, 0.8317, 0.0005], ["Si", 0.9985, 0.9974, 0.999], ["Si", 0.1655, 0.3356, 0.999], ["Si", 0.3317, 0.6686, 0.9989], ["Si", 0.3386, 0.1689, 0.999], ["Si", 0.4979, 0.5022, 1.0], ["Si", 0.6712, 0.836, 0.0002], ["Si", 0.5021, 0.0011, 0.9998], ["Si", 0.669, 0.3295, 0.0007], ["Si", 0.8256, 0.6589, 0.0003], ["Si", 0.8368, 0.1671, 0.0002], ["C", 0.1671, 0.6675, 0.0132], ["C", 0.3335, 0.0002, 0.0125], ["C", 0.1675, 0.167, 0.0113], ["C", 0.3314, 0.5013, 0.0123], ["C", 0.5004, 0.8332, 0.0123], ["C", 0.5022, 0.3355, 0.0125], ["C", 0.6649, 0.6664, 0.0134], ["C", 0.8365, 0.0009, 0.0132], ["C", 0.6678, 0.1645, 0.0135], ["C", 0.8309, 0.4981, 0.0139], ["C", 0.9961, 0.8297, 0.0122], ["C", 0.0012, 0.3357, 0.0131], ["Si", 0.1672, 0.6667, 0.0522], ["Si", 0.3335, 0.0001, 0.0519], ["Si", 0.1666, 0.1667, 0.0515], ["Si", 0.3327, 0.5004, 0.0518], ["Si", 0.4998, 0.833, 0.0518], ["Si", 0.5004, 0.3338, 0.0519], ["Si", 0.6663, 0.6664, 0.0523], ["Si", 0.8341, 0.0001, 0.0522], ["Si", 0.6668, 0.166, 0.0523], ["Si", 0.8326, 0.4995, 0.0526], ["Si", 0.9988, 0.8325, 0.0519], ["Si", 0.0004, 0.3338, 0.0521], ["C", 0.1667, 0.5, 0.0652], ["C", 0.3333, 0.8333, 0.0652], ["C", 0.1667, 1.0, 0.0652], ["C", 0.3333, 0.3333, 0.0652], ["C", 0.5, 0.6667, 0.0652], ["C", 0.5, 0.1667, 0.0652], ["C", 0.6667, 0.5, 0.0652], ["C", 0.8333, 0.8333, 0.0652], ["C", 0.6667, 1.0, 0.0652], ["C", 0.8333, 0.3333, 0.0652], ["C", 0.0, 0.6667, 0.0652], ["C", 0.0, 0.1667, 0.0652], ["Si", 0.1667, 0.5, 0.1046], ["Si", 0.3333, 0.8333, 0.1046], ["Si", 0.1667, 1.0, 0.1046], ["Si", 0.3333, 0.3333, 0.1046], ["Si", 0.5, 0.6667, 0.1046], ["Si", 0.5, 0.1667, 0.1046], ["Si", 0.6667, 0.5, 0.1046], ["Si", 0.8333, 0.8333, 0.1046], ["Si", 0.6667, 1.0, 0.1046], ["Si", 0.8333, 0.3333, 0.1046], ["Si", 0.0, 0.6667, 0.1046], ["Si", 0.0, 0.1667, 0.1046], ["C", 0.1667, 0.6667, 0.1176], ["C", 0.3333, 0.0, 0.1176], ["C", 0.1667, 0.1667, 0.1176], ["C", 0.3333, 0.5, 0.1176], ["C", 0.5, 0.8333, 0.1176], ["C", 0.5, 0.3333, 0.1176], ["C", 0.6667, 0.6667, 0.1176], ["C", 0.8333, 0.0, 0.1176], ["C", 0.6667, 0.1667, 0.1176], ["C", 0.8333, 0.5, 0.1176], ["C", 0.0, 0.8333, 0.1176], ["C", 0.0, 0.3333, 0.1176], ["Si", 0.1667, 0.6667, 0.1568], ["Si", 0.3333, 0.0, 0.1568], ["Si", 0.1667, 0.1667, 0.1568], ["Si", 0.3333, 0.5, 0.1568], ["Si", 0.5, 0.8333, 0.1568], ["Si", 0.5, 0.3333, 0.1568], ["Si", 0.6667, 0.6667, 0.1568], ["Si", 0.8333, 0.0, 0.1568], ["Si", 0.6667, 0.1667, 0.1568], ["Si", 0.8333, 0.5, 0.1568], ["Si", 0.0, 0.8333, 0.1568], ["Si", 0.0, 0.3333, 0.1568], ["C", 1.0, 0.5, 0.1698], ["C", 0.1667, 0.8333, 0.1698], ["C", 0.0, 0.0, 0.1698], ["C", 0.1667, 0.3333, 0.1698], ["C", 0.3333, 0.6667, 0.1698], ["C", 0.3333, 0.1667, 0.1698], ["C", 0.5, 0.5, 0.1698], ["C", 0.6667, 0.8333, 0.1698], ["C", 0.5, 1.0, 0.1698], ["C", 0.6667, 0.3333, 0.1698], ["C", 0.8333, 0.6667, 0.1698], ["C", 0.8333, 0.1667, 0.1698], ["Si", 1.0, 0.5, 0.2091], ["Si", 0.1667, 0.8333, 0.2091], ["Si", 0.0, 0.0, 0.2091], ["Si", 0.1667, 0.3333, 0.2091], ["Si", 0.3333, 0.6667, 0.2091], ["Si", 0.3333, 0.1667, 0.2091], ["Si", 0.5, 0.5, 0.2091], ["Si", 0.6667, 0.8333, 0.2091], ["Si", 0.5, 1.0, 0.2091], ["Si", 0.6667, 0.3333, 0.2091], ["Si", 0.8333, 0.6667, 0.2091], ["Si", 0.8333, 0.1667, 0.2091], ["C", 0.1667, 0.6667, 0.2222], ["C", 0.3333, 0.0, 0.2222], ["C", 0.1667, 0.1667, 0.2222], ["C", 0.3333, 0.5, 0.2222], ["C", 0.5, 0.8333, 0.2222], ["C", 0.5, 0.3333, 0.2222], ["C", 0.6667, 0.6667, 0.2222], ["C", 0.8333, 0.0, 0.2222], ["C", 0.6667, 0.1667, 0.2222], ["C", 0.8333, 0.5, 0.2222], ["C", 0.0, 0.8333, 0.2222], ["C", 0.0, 0.3333, 0.2222], ["H", 0.1667, 0.6667, 0.2444], ["H", 0.3333, 0.0, 0.2444], ["H", 0.1667, 0.1667, 0.2444], ["H", 0.3333, 0.5, 0.2444], ["H", 0.5, 0.8333, 0.2444], ["H", 0.5, 0.3333, 0.2444], ["H", 0.6667, 0.6667, 0.2444], ["H", 0.8333, 0.0, 0.2444], ["H", 0.6667, 0.1667, 0.2444], ["H", 0.8333, 0.5, 0.2444], ["H", 0.0, 0.8333, 0.2444], ["H", 0.0, 0.3333, 0.2444], ["O", 0.1897, 0.6783, 0.911], ["O", 0.5937, 0.5561, 0.7939], ["O", 0.0128, 0.5021, 0.6045], ["O", 0.351, 0.1772, 0.9649], ["O", 0.1832, 0.0731, 0.7898], ["O", 0.9439, 0.4639, 0.7875], ["O", 0.8453, 0.1688, 0.9669], ["O", 0.2602, 0.5102, 0.7922], ["Y", 0.1, 0.4746, 0.9375], ["Y", 0.5434, 0.9234, 0.8684], ["O", 0.5577, 0.8209, 0.7718], ["Y", 0.1587, 0.6397, 0.69], ["Y", 0.4078, 0.192, 0.8851], ["O", 0.345, 0.2175, 0.8437], ["O", 0.3252, 0.1821, 0.6033], ["Y", 0.5154, 0.0248, 0.7646], ["Y", 0.1463, 0.2476, 0.7797], ["O", 0.0177, 0.433, 0.8475], ["Y", 0.5248, 0.7131, 0.9392], ["O", 0.2827, 0.5478, 0.6702], ["O", 0.0034, 0.9894, 0.9643], ["Sr", 0.2133, 0.4284, 0.6258], ["O", 0.2697, 0.8247, 0.774], ["O", 0.3637, 0.9741, 0.8736], ["Y", 0.4355, 0.8383, 0.6312], ["Sr", 0.5071, 0.3257, 0.6356], ["O", 0.2547, 0.8284, 0.6579], ["Sr", 0.133, 0.3117, 0.699], ["O", 0.6139, 0.8568, 0.6576], ["Sr", 0.8448, 0.3216, 0.6371], ["Y", 0.8212, 0.3607, 0.8769], ["O", 0.9053, 0.7028, 0.8967], ["Sr", 0.1836, 0.0197, 0.6376], ["O", 0.8987, 0.8355, 0.7659], ["O", 0.7419, 0.503, 0.7337], ["Y", 0.6994, 0.1634, 0.9381], ["O", 0.1594, 0.8273, 0.9663], ["Y", 0.8756, 0.4066, 0.7471], ["Y", 0.1853, 0.1704, 0.9409], ["O", 0.4401, 0.5412, 0.732], ["Y", 0.5196, 0.6966, 0.6939], ["O", 0.3313, 0.6601, 0.6028], ["O", 0.9919, 0.5134, 0.9674], ["Sr", 0.9314, 0.8983, 0.815], ["O", 0.1205, 0.8272, 0.712], ["Y", 0.6285, 0.4562, 0.9402], ["Y", 0.8327, 0.0025, 0.7503], ["Sr", 0.8624, 0.7078, 0.6951], ["O", 0.3775, 0.1657, 0.6745], ["O", 0.3282, 0.6743, 0.9638], ["Y", 0.1283, 0.7896, 0.88], ["O", 0.669, 0.8513, 0.603], ["O", 0.9259, 0.8365, 0.6506], ["O", 0.5955, 0.603, 0.9108], ["O", 0.7004, 0.1451, 0.8597], ["O", 0.7238, 0.8141, 0.7194], ["O", 0.6896, 0.8183, 0.8456], ["Y", 0.5017, 0.6833, 0.816], ["O", 0.4963, 0.5118, 0.9657], ["O", 0.5532, 0.1679, 0.7991], ["O", 0.3849, 0.0826, 0.737], ["O", 0.5004, 0.0115, 0.6038], ["Y", 0.6745, 0.6495, 0.7547], ["Y", 0.146, 0.9222, 0.7555], ["O", 0.1838, 0.9648, 0.9156], ["Y", 0.3299, 0.8819, 0.9357], ["O", 0.7447, 0.1609, 0.7486], ["O", 0.1738, 0.8413, 0.6027], ["O", 0.808, 0.64, 0.9658], ["Y", 0.3261, 0.653, 0.7538], ["Sr", 0.6646, 0.6708, 0.6321], ["Y", 0.8547, 0.0057, 0.6341], ["O", 0.2771, 0.2799, 0.9022], ["O", 0.474, 0.4889, 0.6042], ["Sr", 0.8085, 0.2327, 0.8138], ["O", 0.1651, 0.3397, 0.9644], ["Sr", 0.3167, 0.9893, 0.8221], ["O", 0.6832, 0.8393, 0.9666], ["Y", 0.5397, 0.3729, 0.8212], ["O", 0.6969, 0.4469, 0.8535], ["O", 0.836, 0.6574, 0.6024], ["Y", 0.9782, 0.8007, 0.94], ["Y", 0.3389, 0.9706, 0.6974], ["O", 0.0773, 0.778, 0.8347], ["O", 0.9522, 0.5474, 0.6665], ["O", 0.6803, 0.3383, 0.6045], ["Y", 0.1225, 0.6039, 0.8164], ["O", 0.6138, 0.2887, 0.909], ["O", 0.59, 0.5398, 0.6758], ["Y", 0.6911, 0.6382, 0.8712], ["O", 0.381, 0.788, 0.7128], ["O", 0.0027, 0.2154, 0.6552], ["Sr", 0.2363, 0.3797, 0.8615], ["O", 0.477, 0.521, 0.8467], ["O", 0.9092, 0.3228, 0.9139], ["Sr", 0.4992, 0.3522, 0.713], ["O", 0.6739, 0.32, 0.9667], ["O", 0.367, 0.7611, 0.8361], ["O", 0.0071, 0.0148, 0.6028], ["O", 0.9307, 0.1132, 0.7931], ["O", 0.0632, 0.1562, 0.7393], ["O", 0.5055, 0.0057, 0.9656], ["Y", 0.0083, 0.6882, 0.63], ["O", 0.8445, 0.1631, 0.6035], ["O", 0.0941, 0.4918, 0.7268], ["O", 0.5404, 0.905, 0.9139]]}, "definitions": "The barrier for holes is the channel's valence edge less the insulator's, and that for electrons is the insulator's conduction edge less the channel's. By our own rule, the glass's valence edge passes over one filled level for every 20 anions, which in oxides usually puts it 0.2 to 0.7 eV under the highest, and with nitrogen can put it further. Its conduction edge passes over up to as many empty levels that are spread over fewer than ten atoms.", "run_times": ["r²SCAN and HSE06 on the channel's crystal (8 atoms): 8 s on 16 vCPUs (Intel Xeon).", "melt, quench and vibrations of the glass with PET-MAD, 6 runs (101 atoms): 2,363 to 3,747 s each on 4 vCPUs (AMD EPYC).", "r²SCAN relaxation of the glass in the DFT code, 6 runs (101 atoms): 216 to 734 s each on 16 vCPUs (Intel Xeon).", "levels of the glass in the DFT code, once with HSE06 and twice with dielectric-dependent PBE0, 6 runs (101 atoms): 351 to 539 s each on 16 vCPUs (Intel Xeon).", "melt and quench of the insulator on the channel with PET-MAD, 10 runs (274 atoms): 1,150 to 2,114 s each on 16 vCPUs (AMD EPYC, Intel Xeon).", "r²SCAN relaxation of the stack in the DFT code, 10 runs (370 atoms): 335 to 698 s each on 16 vCPUs (Intel Xeon)."]}